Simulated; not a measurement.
{"formula": "Cs3LaF6", "space_group": "C2/m", "property": "spin–orbit splittings at the band edges", "method": {"name": "r²SCAN with spin–orbit coupling", "program": "dft", "known_error": "In our tests on 11 semiconductors with no atom heavier than tellurium, r²SCAN's split-off energies were typically 5% under the measured ones (in Carrier and Wei, arXiv:cond-mat/0403409), while its gaps are usually too narrow, and its spin splittings have had only one test against measurement (Sakano et al., arXiv:1205.3005)."}, "notes": ["The bands, and so the gap, were made self-consistent with spin–orbit coupling, with no atom moved.", "The crystal has an inversion, which with time reversal keeps every level twofold, so no band's spins are split.", "The remaining notes are on the crystal's structure and ground state.", "The gap of a halide in r²SCAN is typically 25 to 35% too narrow, by our tests."], "structure": {"cell": {"a": 12.132, "b": 7.045, "c": 7.226, "beta": 124.01}, "sites": [["Cs", "2a", 0, 0, 0], ["Cs", "4i", 0.2459, 0, 0.7273], ["La", "2d", 0, 0.5, 0.5], ["F", "4i", 0.2875, 0, 0.1714], ["F", "8j", 0.0701, 0.2704, 0.3551]], "relaxed_in": "r²SCAN", "starting_structure": "a calculated one from the Alexandria database"}, "values": {"r²SCAN_gap_without_the_coupling_eV": 6.55, "r²SCAN_gap_with_the_coupling_eV": 6.46, "valence_top_at": "Γ", "conduction_bottom_at": "Γ", "valence_split_off_energy_eV": 0.28, "valence_spin_splitting_meV": 0, "valence_spin_splitting_coefficient_α_eV_Å": 0, "conduction_spin_splitting_meV": 0, "conduction_spin_splitting_coefficient_α_eV_Å": 0}, "ground_state": {"method": "r²SCAN", "program": "dft", "energy_above_hull_meV_per_atom": 30, "magnetic_order": "none"}, "notes_on_the_results": {"notes": ["Without the coupling, the valence edge at Γ has three levels within 165 meV. With it, the second pair of levels there lies 107 meV lower than the first, and the third 357 meV lower. That fits one threefold level which the crystal field has split, with a split-off energy of 276 meV, though the levels' orbitals weren't examined.", "Without the coupling, the conduction edge isn't a threefold level that lies clear of the other bands, so it gets no split-off energy."]}, "run_times": {"this_property": ["r²SCAN+SOC single point with band energies (10 atoms, 48 k-points, with a search for the band edges over many further k-points): 16 s on 16 vCPUs (Intel Xeon)."]}}